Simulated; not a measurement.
{"formula": "YAgO", "space_group": "Cmce", "property": "plasma frequency and Fermi velocity", "method": {"name": "r²SCAN", "program": "The DFT code and BoltzTraP2 26.3.1", "known_error": "In our tests on 28 metals, its plasma frequencies missed the measured ones by 13% in the median and were mostly too high, most of all in the magnets Fe and FeSn, at 1.7 and 2.6 times the measured."}, "notes": ["BoltzTraP2 interpolated the bands from 2907 irreducible k-points. The sums over the Fermi surface are at 300 K, without spin–orbit coupling. The plasma frequency is Drude's, unscreened. All electrons are taken to have one mean free path λ, which isn't calculated. Correlations that make electrons heavier are left out."], "values": {"plasma_frequency_eV": 4.28, "rms_fermi_velocity_1e5_m_per_s": 6.16, "resistivity_times_mean_free_path_1e-16_ohm_m2": 18.9, "lowest_plasma_frequency_eV": 1.82, "highest_plasma_frequency_eV": 5.11, "resistivity_times_mean_free_path_along_best_axis_1e-16_ohm_m2": 14.1, "resistivity_times_mean_free_path_along_worst_axis_1e-16_ohm_m2": 59.0}, "structure": {"cell": {"a": 14.283, "b": 5.559, "c": 5.555}, "sites": [["Ag", "8f", 0, 0.1759, 0.1758], ["Y", "8d", 0.3245, 0, 0], ["O", "8e", 0.25, 0.2493, 0.25]], "relaxed_in": "r²SCAN", "starting_structure": "a calculated one from the Alexandria database"}, "ground_state": {"method": "r²SCAN", "program": "dft", "energy_above_hull_meV_per_atom": 60, "magnetic_order": "none"}, "notes_on_the_results": {"notes": ["The plasma frequency is 5.11 eV along c, 5.06 along b and 1.82 along a, with a root mean square of 4.28. On their own k-mesh, these sums have 0.34 states per eV and atom at the Fermi level.", "The resistivity times λ is 14.1 × 10⁻¹⁶ Ω m² along c, 14.2 along b and 59.0 along a, with a harmonic mean of 18.9."]}, "run_times": {"this_property": ["r²SCAN single point with band energies, 11 runs (12 atoms, 200 k-points): from 11 s (bands at 80 k-points) to 29 s (bands at 1,112 k-points) on 16 vCPUs (AMD EPYC), summing to 3.8 min.", "BoltzTraP2, band interpolation and Boltzmann transport, 5 runs (12 atoms, 4 bands): from 4 s (80 irreducible k-points) to 46 s (2,907 irreducible k-points) on 4 vCPUs (Intel Xeon), summing to 67 s.", "Together these used 66 vCPU-minutes."]}}